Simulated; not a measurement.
{"formula": "LaNbO3(TeO3)", "space_group": "P-1", "property": "large polarons", "method": {"name": "r²SCAN, by Fröhlich's model and Feynman's solution of it, from the band masses, the Born charges and the vibrations at Γ", "program": "dft", "known_error": "In our tests on six simple semiconductors and halides, the electrons' coupling lay within 20% of the value that follows from measurements in five (listed by Devreese, arXiv:cond-mat/0004497) and was half of it in CuCl (whose measured phonon we took from memory), and holes, edges of d or f bands and compounds of Pb, Bi or Po weren't tested."}, "notes": ["Spin–orbit coupling is left out. Where an edge is made of the levels of Te, other than s levels, it can change that carrier's mass severalfold, and the other values change with the mass.", "Masses are in electron masses, at the polar phonons' energy from each band edge, and α is the Fröhlich coupling. The model leaves out short-range forces, which can trap a carrier whatever its α.", "Here k is in the reciprocal vectors of the cell that is given.", "The remaining notes are on the crystal's structure and ground state.", "In a wide-gap oxide of Ti, V, Nb, Ta, Mo or W, the gap in r²SCAN is typically 0 to 15% below the measured edge of absorption, by our tests."], "structure": {"cell": {"a": 6.809, "b": 7.438, "c": 10.794, "alpha": 79.73, "beta": 77, "gamma": 89.73}, "sites": [["La", "2i", 0.1712, 0.2157, 0.1546], ["La", "2i", 0.2609, 0.36, 0.4949], ["Nb", "2i", 0.315, 0.0443, 0.8027], ["Nb", "2i", 0.3263, 0.5399, 0.8002], ["Te", "2i", 0.1696, 0.7011, 0.2003], ["Te", "2i", 0.236, 0.87, 0.4977], ["O", "2i", 0.0004, 0.1011, 0.7875], ["O", "2i", 0.0072, 0.4803, 0.8197], ["O", "2i", 0.0319, 0.1786, 0.4043], ["O", "2i", 0.1056, 0.6268, 0.3836], ["O", "2i", 0.2132, 0.7848, 0.8179], ["O", "2i", 0.2494, 0.0662, 0.969], ["O", "2i", 0.318, 0.4457, 0.9642], ["O", "2i", 0.3185, 0.0418, 0.5895], ["O", "2i", 0.3485, 0.6509, 0.5731], ["O", "2i", 0.3564, 0.3148, 0.7193], ["O", "2i", 0.3956, 0.3897, 0.2583], ["O", "2i", 0.4155, 1.002, 0.2194]], "relaxed_in": "r²SCAN", "starting_structure": "a measured one from the Crystallography Open Database"}, "values": {"electron_frohlich_coupling": null, "electron_polaron_binding_meV": null, "electron_polaron_mass_m_e": null, "hole_frohlich_coupling": 6.39, "hole_polaron_binding_meV": null, "hole_polaron_mass_m_e": null, "mean_longitudinal_polar_phonon_meV": 63}, "ground_state": {"method": "r²SCAN", "program": "dft", "energy_above_hull_meV_per_atom": 0, "magnetic_order": "none"}, "notes_on_the_results": {"notes": ["ε∞ is 4.46 and ε₀ is 17.7, and 1/ε∞ − 1/ε₀, as a mean over directions, is 0.166. The longitudinal polar modes that screen most lie between 30 and 107 meV. One mean stands for them only roughly.", "Electrons, at a point near k = (0.27, 0.04, −0.22): the conductivity mass is 5.6, and α uses ⟨√m⟩² = 5.1. Summed over the polar modes, α is 5.67, and with a mean phonon of 63 meV the length √(ħ/2mω) is 3.4 Å. The polaron is bound by 398 meV, and its mass is 38. With the band's anisotropy, the coupling adds to the polaron's mass, to first order, as α = 6.54 would in a round band. By direction and band, the masses run from about 2.5 to 15 or more, so one mass stands for them only roughly. The polaron's binding and mass are unsure, since so strongly coupled a carrier may well trap itself and hop, which a large polaron's model doesn't describe. Many carriers would lie further from the edge than the band was followed, so the conductivity mass and the polaron's mass are rough. None of these numbers for the electrons counts as a value, since in r²SCAN another valley at a point near k = (−0.11, 0.43, 0.34), or a flat stretch of the band, lies within 0.05 eV of their edge, and the model leaves that out.", "Holes, at the zone-boundary point k = (0.5, 0.5, 0.5): the conductivity mass is 5.5, and α uses ⟨√m⟩² = 6.6. Summed over the polar modes, α is 6.39, and with a mean phonon of 65 meV the length √(ħ/2mω) is 3.0 Å. The polaron is bound by 468 meV, and its mass is 110. With the band's anisotropy, the coupling adds to the polaron's mass, to first order, as α = 9.68 would in a round band. By direction and band, the masses run from about 1.6 to 34 or more, so one mass stands for them only roughly. The polaron's binding and mass count as no value, since so strongly coupled a carrier may well trap itself and hop, which a large polaron's model doesn't describe. The conductivity mass and the polaron's mass are unsure, since they depend on how the band is interpolated and averaged between the calculated directions.", "Each band within 0.12 eV of an edge is calculated out to 0.4 Å⁻¹ from it, and interpolated smoothly between the calculated directions. The conductivity mass is from the carriers' mean squared speed in those bands, by Boltzmann's weights. Their kT is set to two fifths of the phonons' energy, so that a parabolic band's current would be carried at that energy.", "For the coupling and the range of masses, a band is taken as a parabola in each direction, which understates α and the polaron's mass where it flattens further out. Where it doesn't reach the phonons' energy, the parabola is fitted where it comes nearest to that, and is rough. In the coupling, a split-off band counts by its Boltzmann factor at 300 K, or is left out if it's over 0.04 eV away and flat in some direction. A polaron's mass is the conductivity mass times the factor that Feynman's whole solution gives for the ellipsoid that best fits its band."]}, "run_times": {"this_property": ["r²SCAN DFPT Γ-point phonons, permittivity and Born charges with their ground state (36 atoms, 24 k-points, 128-point k-mesh for the field's response in a reduced basis): 2.1 h on 16 vCPUs (AMD EPYC).", "r²SCAN single point with band energies, 5 runs (36 atoms, 24 k-points): from 15 s (bands at 15 k-points) to 2.7 min (bands at 393 k-points) on 16 vCPUs, summing to 5.6 min.", "Together these used 34 vCPU-hours."]}}